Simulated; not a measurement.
{"formula": "Pt2AlSi", "space_group": "P2_1/m", "property": "plasma frequency and Fermi velocity", "method": {"name": "r²SCAN", "program": "The DFT code and BoltzTraP2 26.3.1", "known_error": "In our tests on 28 metals, its plasma frequencies missed the measured ones by 13% in the median and were mostly too high, most of all in the magnets Fe and FeSn, at 1.7 and 2.6 times the measured."}, "notes": ["BoltzTraP2 interpolated the bands from 1184 irreducible k-points. The sums over the Fermi surface are at 300 K, without spin–orbit coupling. The plasma frequency is Drude's, unscreened. All electrons are taken to have one mean free path λ, which isn't calculated. Correlations that make electrons heavier are left out."], "values": {"plasma_frequency_eV": 6.42, "rms_fermi_velocity_1e5_m_per_s": 9.21, "resistivity_times_mean_free_path_1e-16_ohm_m2": 11.7, "lowest_plasma_frequency_eV": 5.37, "highest_plasma_frequency_eV": 7.49, "resistivity_times_mean_free_path_along_best_axis_1e-16_ohm_m2": 8.42, "resistivity_times_mean_free_path_along_worst_axis_1e-16_ohm_m2": 16.5}, "structure": {"cell": {"a": 3.8, "b": 5.366, "c": 6.335, "beta": 92.87}, "sites": [["Pt", "4f", 0.2229, 0.0008, 0.2247], ["Al", "2e", 0.7392, 0.25, 0.4214], ["Si", "2e", 0.2858, 0.25, 0.8964]], "relaxed_in": "r²SCAN", "starting_structure": "a calculated one from the Alexandria database"}, "ground_state": {"method": "r²SCAN", "program": "dft", "energy_above_hull_meV_per_atom": 104, "magnetic_order": "none"}, "notes_on_the_results": {"notes": ["The plasma frequency is 7.49 eV at 9° from a, 6.23 at 9° from the normal to the ab plane and 5.37 along b, with a root mean square of 6.42. On their own k-mesh, these sums have 0.30 states per eV and atom at the Fermi level.", "The resistivity times λ is 8.42 × 10⁻¹⁶ Ω m² at 5° from a, 12.9 at 5° from the normal to the ab plane and 16.5 along b, with a harmonic mean of 11.7."]}, "run_times": {"this_property": ["r²SCAN single point with band energies, 5 runs (8 atoms, 360 k-points): from 9 s (bands at 161 k-points) to 44 s (bands at 1,184 k-points) on 16 vCPUs (Intel Xeon), summing to 93 s.", "BoltzTraP2, band interpolation and Boltzmann transport, 3 runs (8 atoms, 6 bands): from 11 s (1,184 irreducible k-points) to 14 s (161 irreducible k-points) on 4 vCPUs (AMD EPYC), summing to 37 s.", "Together these used 27 vCPU-minutes."]}}